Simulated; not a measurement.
{"formula": "NaGaCl4", "space_group": "P2_12_12_1", "property": "electronic permittivity and Born charges", "method": {"name": "HSE06 perturbation theory, with the ions held, on the structure from r²SCAN+rVV10", "program": "dft", "known_error": "In our tests of HSE06 on 19 crystals without moments, the electronic permittivity was typically 2% from the measured one, and at worst 35% too low."}, "notes": ["The indices and the reflectance, at normal incidence, hold well below the gap and above the vibrations, and the polarisability is by Clausius and Mossotti's relation. A single permittivity is a mean over directions, and the single index and the reflectance follow from the mean electronic permittivity. The principal indices are listed lowest first, and the birefringence is their spread.", "Tensors have x along a and y in the plane of a and b, and a Born tensor is that of the atom at its site's listed position, with a row for each direction of the field. An element's sites are numbered in the structure's order.", "The structure's stability wasn't tested in HSE06.", "The remaining notes are on the crystal's structure and ground state.", "The gap of a halide in r²SCAN+rVV10 is typically 25 to 35% too narrow, by our tests."], "values": {"electronic_permittivity": 2.65, "refractive_index": 1.63, "principal_refractive_indices": [1.622, 1.628, 1.633], "birefringence": 0.011, "reflectance_below_the_gap": 0.057, "electronic_polarisability_Å3_per_formula_unit": 12.6, "electronic_permittivity_tensor": [[2.67, 0, 0], [0, 2.65, 0], [0, 0, 2.63]], "born_charges_e": [{"site": "Na", "mean": 1.22, "tensor": [[1.25, -0.09, -0.06], [0.04, 1.25, -0.16], [-0.05, -0.03, 1.15]]}, {"site": "Ga", "mean": 2.51, "tensor": [[2.54, 0.05, 0.03], [0.1, 2.53, 0.03], [0.03, 0.03, 2.44]]}, {"site": "Cl1", "mean": -0.9, "tensor": [[-0.84, 0.2, 0.12], [0.24, -1.12, -0.27], [0.16, -0.34, -0.75]]}, {"site": "Cl2", "mean": -0.94, "tensor": [[-0.76, -0.11, -0.24], [-0.1, -0.71, 0.11], [-0.26, 0.09, -1.35]]}, {"site": "Cl3", "mean": -0.94, "tensor": [[-0.69, -0.21, 0.03], [-0.25, -1.21, 0.3], [0.04, 0.34, -0.92]]}, {"site": "Cl4", "mean": -0.94, "tensor": [[-1.5, -0.02, -0.03], [-0.03, -0.74, -0.1], [-0.02, -0.12, -0.58]]}]}, "structure": {"cell": {"a": 6.125, "b": 9.675, "c": 10.06}, "sites": [["Na", "4a", 0.0594, 0.0373, 0.3684], ["Ga", "4a", 0.0339, 0.7369, 0.7128], ["Cl", "4a", 0.1371, 0.5586, 0.5966], ["Cl", "4a", 0.1722, 0.7293, 0.913], ["Cl", "4a", 0.1751, 0.9246, 0.6245], ["Cl", "4a", 0.1769, 0.7568, 0.2844]], "relaxed_in": "r²SCAN+rVV10", "starting_structure": "a calculated one from the Materials Project"}, "ground_state": {"method": "r²SCAN+rVV10", "program": "dft", "energy_above_hull_meV_per_atom": 0, "magnetic_order": "none"}, "run_times": {"this_property": ["HSE06 single point (24 atoms, 8 k-points): 33 s on 16 vCPUs (AMD EPYC).", "HSE06 DFPT permittivity and Born charges with their ground state (24 atoms, 8 k-points, further k-points of its own for the field's response): 74 s on 32 vCPUs (AMD EPYC).", "Together these used 48 vCPU-minutes."]}}